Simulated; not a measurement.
{"formula": "Zr3Rh4Ge4", "space_group": "Immm", "property": "electric field gradients and quadrupole couplings", "method": {"name": "r²SCAN", "program": "dft", "known_error": "In our tests on 74 crystals, 83 quadrupole couplings of various elements lay typically 10% from the measured ones, and within 25% four times in five, though small ones can be far off."}, "notes": ["The gradients are for atoms at rest. Vzz is the tensor's principal value of largest size. A coupling is the size of eQVzz/h, for the isotope's tabulated quadrupole moment Q (Stone, IAEA, INDC(NDS)-0833, 2021). A site's number counts its element's sites in the structure's order."], "caution": "Some of these results are doubtful; see the notes after them.", "values": {"sites": {"Zr1": {"Vzz_1e21_V_per_m2": -3.7, "asymmetry": 0.72, "isotope": "91Zr", "quadrupole_coupling_size_MHz": 15.7, "highest_NQR_line_MHz": 4.37}, "Zr2": {"Vzz_1e21_V_per_m2": -1.97, "asymmetry": 0.5, "isotope": "91Zr", "quadrupole_coupling_size_MHz": 8.38, "highest_NQR_line_MHz": 2.41}, "Rh": {"Vzz_1e21_V_per_m2": 3.39, "asymmetry": 0.84}, "Ge1": {"Vzz_1e21_V_per_m2": 9.29, "asymmetry": 0.71, "Vzz_axis": "along b", "isotope": "73Ge", "quadrupole_coupling_size_MHz": 44.0, "highest_NQR_line_MHz": 7.02}, "Ge2": {"Vzz_1e21_V_per_m2": -3.27, "asymmetry": 0.96, "Vzz_axis": "along a", "isotope": "73Ge", "quadrupole_coupling_size_MHz": 15.5, "highest_NQR_line_MHz": 2.38}}}, "structure": {"cell": {"a": 3.909, "b": 6.97, "c": 13.325}, "sites": [["Zr", "2a", 0, 0, 0], ["Zr", "4j", 0.5, 0, 0.3749], ["Rh", "8l", 0, 0.296, 0.3255], ["Ge", "4h", 0, 0.1953, 0.5], ["Ge", "4i", 0, 0, 0.2162]], "relaxed_in": "r²SCAN", "starting_structure": "a calculated one from the Alexandria database"}, "ground_state": {"method": "r²SCAN", "program": "dft", "energy_above_hull_meV_per_atom": 25, "magnetic_order": "none"}, "notes_on_the_results": {"notes": ["By Löwdin's projections, Ge1's p orbital along the axis of Vzz holds 0.93 electrons, and the two across it 1.09 each on average; Ge2's p orbital along the axis of Vzz holds 1.01 electrons, and the two across it 1.00 each on average. These counts move charge from anions to cations, so they compare only between sites with like neighbours, and to about 0.03 electron. In our tests an imbalance of under 0.2 electron followed the gradient poorly.", "At Zr1, Zr2 and Rh, a coarser mesh of k-points may change the gradient by up to a quarter, or by 0.04 × 10²¹ V/m² where it is small.", "Where the asymmetry is near 1, Vzz's sign and axis say little."]}, "run_times": {"this_property": ["r²SCAN single point with electric field gradients (11 atoms, 1,080 k-points): 18 s on 16 vCPUs (AMD EPYC).", "r²SCAN single point with electric field gradients (11 atoms, 540 k-points): 34 s on 4 vCPUs (AMD EPYC).", "r²SCAN single point (11 atoms, 540 k-points): 42 s on 4 vCPUs (AMD EPYC).", "Together these used 9.9 vCPU-minutes."]}}